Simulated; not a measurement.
{"formula": "HfNb2Ga", "space_group": "Cmcm", "property": "optical response and colour of a metal", "method": {"name": "r²SCAN", "program": "dft", "known_error": "In our tests on 21 metals, its reflectance near 633 nm missed the measured one by 4 percentage points in the median, but by 19 to 28 in copper, TiN and AuAl₂, and in an earlier test by 38 in VN."}, "notes": ["The spectrum is that of independent particles, without local fields or spin–orbit coupling. The free electrons' damping isn't calculated, but taken as 0.1 eV. The transitions between bands are smeared by 0.1 eV, and their lifetimes, which would smooth peaks and dips, are left out.", "A reflectance is a flat surface's at normal incidence, and the colour is that of its mirror reflection in daylight. They and ε are means over polarisations. The film is free-standing and has that mean ε, and the sunlight is AM1.5G. The sphere is far smaller than the wavelength, and a value for a range is a mean over photon energy.", "The lowest plasmon is taken as the first energy at which ε₁ rises through zero with an ε₂ under 2, or under 5 if that zero is sharp. The strongest peak of energy loss can lie far higher. Over 8 eV ε₁ often grazes zero, so the plasmon can be many eV wide, and another zero could have counted. Its energy hasn't been tested against measurement."], "caution": "The crystal's structure or ground state is in some doubt; see the notes after the results.", "values": {"unscreened_plasma_energy_of_free_electrons_eV": 4.29, "least_unscreened_plasma_energy_over_polarisations_eV": 3.06, "polarisation_of_plasmon_and_onset": "along a", "lowest_plasmon_eV": 18.94, "interband_onset_eV": null, "reflectance_percent": {"450 nm": 50, "550 nm": 59, "633 nm": 60, "650 nm": 60}, "permittivity_at_633_nm": {"ε1": -4.3, "ε2": 24}, "interband_ε2": {"0.5 eV": 82, "0.75 eV": 66, "1 eV": 45, "1.25 eV": 33, "1.5 eV": 30, "2 eV": 23, "3 eV": 14, "5 eV": 12}, "plasmonic_quality_−ε1/ε2_at_633_nm": 0.18, "colour_CIELAB": {"L*": 81, "a*": -2, "b*": 8, "C*": 8}, "sunlight_absorbed_by_an_opaque_piece_percent": 37, "daylight_through_a_10_nm_film_percent": 22, "width_of_hyperbolic_range_eV": 0.0, "absorption_of_a_small_sphere_in_water_um2_per_um3": {"400 to 700 nm": 15, "700 to 1350 nm": 4.3}, "mean_interband_ε2_from_800_to_2500_nm": 49}, "structure": {"cell": {"a": 3.483, "b": 20.004, "c": 4.216}, "sites": [["Hf", "4c", 0, 0.1958, 0.25], ["Nb", "4c", 0, 0.5659, 0.25], ["Nb", "4c", 0, 0.9433, 0.25], ["Ga", "4c", 0, 0.3357, 0.25]], "relaxed_in": "r²SCAN", "starting_structure": "a calculated one from the Alexandria database"}, "ground_state": {"method": "r²SCAN", "program": "dft", "energy_above_hull_meV_per_atom": 41, "magnetic_order": "none"}, "notes_on_the_results": {"notes": ["The free electrons' plasma energy is 4.29 eV (5.4 along a, 3.1 along b and 4.1 along c). The plasmon is given for light polarised along a, where the crystal conducts best. That polarisation's ε₁ first rises through zero at 2.78 eV, but with an ε₂ of 13 that is too damped to count as a plasmon. The lowest zero that is sharp, or has little loss, is the plasmon at 18.94 eV.", "For light polarised along a, the ε₂ of the transitions between bands is already over 1 at 0.3 eV, the lowest energy that is looked at, so no onset is given. A clear window, in which it stays under 1 just above the plasmon, is looked for only where the plasmon lies under 5 eV.", "At 633 nm, depending on the polarisation, it reflects 60% along a, 62% along b and 57% along c, a contrast of 6 points by the unrounded values.", "The absorption of a small sphere of it in water has no strong, clear peak between 0.5 and 5 eV, but rises to 45 μm² per μm³ by 5 eV. The sphere's plasmon needs ε₁ near −3.5 and a small ε₂.", "From 2.78 eV to 3.40 eV, ε₁ is negative for one polarisation and positive for another, and that is the widest of several such stretches. But to count as hyperbolic it has to be larger in size than ε₂ in both, and no such range is 0.05 eV wide. Within that stretch it comes nearest at 3.16 eV, where ε is 0.61 + 16i along a, −1.3 + 11i along b and 1.9 + 17i along c.", "The remaining notes are on the crystal's structure and ground state.", "The crystal's relaxation moved far from the starting structure."]}, "run_times": {"this_property": ["r²SCAN single point with independent-particle optics (8 atoms, 450 k-points, 225-point k-mesh for the optics, 142 bands, k·p interpolation between the k-points): 2.0 min on 4 vCPUs (AMD EPYC)."]}}